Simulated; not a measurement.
{"formula": "Sr2Pd6Ge", "space_group": "P-3m1", "property": "relaxed structure and formation energy", "method": {"name": "r²SCAN", "program": "dft", "known_error": "On alloys and other crystals with few anions or none in our tests, it missed measured formation enthalpies by 0.05 eV per atom and volumes by 1.5% on average. Its competing phases and elements may have used any of our builds. Put on one zero, their energies agreed within 0.13 meV per atom in nine of ten, but about one magnetic run in fifty ended in another state."}, "notes": ["A learned potential took the relaxation's first steps, and DFT finished it. No distortion of lower symmetry was looked for, except any that an order of spins or orbitals brings, so the crystal may be unstable against one.", "The hull is built from a list of measured and predicted phases of these elements, in the same method. Most of those were relaxed by a learned potential and then loosely by DFT, which in a few left the potential's cell as it was.", "In our tests the cohesive energies of 22 transition metals missed by 0.4 eV per atom on average, and a compound carries its elements' errors in proportion.", "The states at the Fermi level are averaged over about 0.1 eV.", "The formation energy is relative to fcc Sr (ferromagnetic in r²SCAN, unlike the real metal; the moments lower that metal by about 8 meV per Sr atom), fcc Pd (ferromagnetic in r²SCAN, unlike the real metal; the moments lower that metal by about 10 meV per Pd atom) and diamond Ge."], "structure": {"cell": {"a": 5.805, "c": 5.864}, "sites": [["Sr", "2d", "1/3", "2/3", 0.1748], ["Pd", "6i", 0.1698, 0.8302, 0.6906], ["Ge", "1a", 0, 0, 0]], "relaxed_in": "r²SCAN", "before_relaxation": {"source": "a calculated one from the Alexandria database", "space_group": "P-3m1", "cell": {"a": 5.895, "c": 5.842}, "sites": [["Sr", "2d", "1/3", "2/3", 0.1783], ["Pd", "6i", 0.1707, 0.8293, 0.6922], ["Ge", "1a", 0, 0, 0]]}}, "values": {"formation_energy_eV_per_atom": -0.583, "energy_above_hull_meV_per_atom": 51, "cohesive_energy_eV_per_atom": 4.15, "band_gap_eV": 0.0, "states_at_fermi_level_per_eV_per_atom": 0.28, "unenhanced_sommerfeld_coefficient_mJ_per_K2_per_mol_of_atoms": 0.66, "density_g_per_cm3": 8.6, "volume_Å3_per_atom": 19.02, "magnetic_order": "none", "dimensions_of_bonding": 3, "is_polar": false, "nearest_neighbours_Å": {"Pd–Ge": 2.49, "Sr–Pd": 3.01}, "neighbours": {"Sr": "12 Pd (6 at 3.01, 3 at 3.28 and 3 at 3.44 Å)", "Pd": "1 Ge at 2.49 Å, 6 Pd (2 at 2.81, 2 at 2.85 and 2 at 2.96 Å) and 4 Sr (2 at 3.01, 1 at 3.28 and 1 at 3.44 Å)", "Ge": "6 Pd at 2.49 Å"}, "shortest_distances_of_other_pairs_Å": {"Sr–Ge": 3.5, "Sr–Sr": 3.93}, "lowest_mixture_of_other_formulas": [{"formula": "SrPd2", "space_group": "Fd-3m", "share_of_atoms": 0.458, "formation_energy_eV_per_atom": -0.661, "structure_is_from": "the Materials Project"}, {"formula": "Sr3Pd20Ge6", "space_group": "Fm-3m", "share_of_atoms": 0.403, "formation_energy_eV_per_atom": -0.57, "structure_is_by_analogy": true}, {"formula": "SrPd3Ge", "space_group": "I4_1md", "share_of_atoms": 0.139, "formation_energy_eV_per_atom": -0.696, "structure_is_by_analogy": true}], "energy_above_that_mixture_meV_per_atom": 46}, "notes_on_the_results": {"notes": ["The crystal lies 51 meV per atom above another structure of this formula, one built by analogy with a form of Ac₂Pd₆Ge, in space group Fm-3m. That structure has a formation energy of −0.634 eV per atom and 19.1 Å³ per atom, and is listed with 9 atoms in its primitive cell. On its own mesh of k-points, that structure's gap is zero in r²SCAN.", "No lower state came from starting with parallel spins.", "Its electrons could fill whole bands, but these overlap the next by at least 1.50 eV."]}, "run_times": {"relaxation_and_ground_state": ["The learned potential PET-MAD, first guess at the structure, which DFT may not use (9 atoms): 18 s on 4 vCPUs (AMD EPYC).", "r²SCAN single point, 5 runs (9 atoms): from 9 s (180 k-points, light settings) to 30 s (675 k-points) on 4 vCPUs (Intel Xeon), summing to 89 s.", "r²SCAN relaxation (9 atoms, 336 k-points, 5 steps): 5 s on 16 vCPUs (AMD EPYC).", "r²SCAN single point with band energies (9 atoms, 336 k-points, bands at 189 k-points): 6 s on 16 vCPUs (AMD EPYC).", "Together these used 10 vCPU-minutes."]}}